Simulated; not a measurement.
{"material": "Cmcm SnSe(010) on Ia-3 AgSbF₆(100)", "family": "junctions of semiconductors and insulators", "design": {"substrate": "AgSbF6", "film": "SnSe Cmcm", "fit": 1}, "method": "One abrupt interface between two stoichiometric slabs in vacuum, at 0 K, with the film strained to the substrate. Indices are on the axes of each space group's standard setting. Each crystal was relaxed beforehand in r²SCAN+rVV10 in VASP. The learned potential PET-MAD ranked its faces and endings, and with D3 chose the arrangement, and but for magnetic metals and some other magnets set the film's thinning and inner displacements and each slab's far face, which DFT holds as they are. r²SCAN+rVV10 in our DFT code (PAW, 480 eV, dipole correction) relaxed up to 6 Å on each side of the interface, and the same atoms of each slab alone, for up to three pairs of endings. The values are those of the pair with the highest work of separation less the cost of its two cuts, which is the potential's less what the bare slabs gain in DFT. Band edges are those of the unstrained bulk crystals in HSE06, plus any spin–orbit shift from r²SCAN in VASP, lined up by the atoms' potentials in each slab's middle, and followed to the interface along any field there.", "check_against_measurements": {"summary": "The valence offsets were compared with published measurements on 103 pairs, whatever face was measured, and the conduction offsets on 40, many of them derived from measured gaps. They were 0.91 and 0.93 eV off (root mean square). Half of the valence offsets were within 0.38 eV, but 19 missed by over 1 eV, and the worst by 3.9 eV. Sorted afterwards, those with a face that is said to be made neutral by a partly filled plane, or with a warning of a field, did no better than predicting no change, and those with a gap of over 6 eV were about 1.2 eV off. The work and the dipole are unchecked. About a fifth of the library was added after this comparison: most of its magnets, ordered alloys and semimetals, every crystal of over 24 atoms, and those with Pr, Nd or a noble gas.", "properties": {"valence offset": {"bar": "missed, with a mean error in a change of 0.92 eV, against a bar of 0.35 and 1.76 for predicting no change", "least_change_taken_as_resolved": "0.95 eV"}, "conduction offset": {"bar": "missed, with a mean error in a change of 0.70 eV, against a bar of 0.35 and 1.42 for predicting no change", "least_change_taken_as_resolved": "0.95 eV"}}}, "known_limit": "Our DFT code often warns that a k-mesh, which is shifted off Γ, lacks the crystal's symmetry. For 107 bulk crystals with that warning, the HSE06 gaps were within 0.1 eV of VASP's. Its effect on the slabs is untested.", "warnings": ["Only those faces of AgSbF₆ that have small cells were tried, so it may have one of lower energy.", "Nothing tests how far the two crystals would react in time, or whether this interface could be grown. Other faces, endings or oxygen contents can give very different values."], "caution": "Some of these results are doubtful; see the notes after them.", "substrate": {"formula": "AgSbF6", "space_group": "Ia-3", "lattice_lengths_A": [9.587, 9.587, 9.587], "face": "(100)", "cells_in_the_ending": 1, "outer_planes_before_relaxing": "Ag₂, F₄ at 1.0 Å, F₄ at 1.3 Å, F₄ at 1.8 Å (the cut goes through a plane of Ag₄, and leaves it partly filled, with Ag₂)", "on_the_relaxed_bare_face": "each element's outermost atom lies at a depth of 0.0 Å for F, 0.0 Å for Ag and 1.4 Å for Sb", "hse06_gap_eV": 3.34, "r2scan_rvv10_gap_without_spin_orbit_coupling_eV": 2.0, "spin_orbit_coupling_included": true, "bare_ionisation_energy_eV": 8.31, "bare_electron_affinity_eV": 4.98}, "film": {"formula": "SnSe", "space_group": "Cmcm", "lattice_lengths_A": [4.255, 11.738, 4.228], "face": "(010)", "cells_in_the_ending": 1, "outer_planes_before_relaxing": "SnSe, SnSe at 2.8 Å", "on_the_relaxed_bare_face": "each element's outermost atom lies at a depth of 0.0 Å for Sn and 0.2 Å for Se", "note": "The lattice lengths are the unstrained crystal's, and the bare levels the strained film's.", "hse06_gap_eV": 0.49, "r2scan_rvv10_gap_without_spin_orbit_coupling_eV": 0.32, "spin_orbit_coupling_included": true, "bare_ionisation_energy_eV": 4.48, "bare_electron_affinity_eV": 3.99}, "fit": "5 cells of SnSe(010) on 1 of AgSbF₆(100), with [201] along [001], in 91.9 Å² and 208 atoms; the film is strained by +1.4% and +0.8% in the plane and −0.2% along its normal", "values": {"valence_offset_eV": 2.68, "conduction_offset_eV": -0.17, "work_of_separation_J_per_m2": 0.61, "shortest_distance_across_A": 2.56, "interface_dipole_eV": -1.15, "alignment": "straddling (type I), with the lower conduction edge in SnSe and the higher valence edge in SnSe"}, "standard_errors": {}, "definitions": {"valence_offset_eV": "The film's valence edge less the substrate's.", "conduction_offset_eV": "The film's conduction edge less the substrate's.", "work_of_separation_J_per_m2": "The energy to part the interface into two relaxed slabs, with the film still strained.", "shortest_distance_across_A": "The shortest distance between an atom of the substrate and one of the film.", "interface_dipole_eV": "How far joining raises the film's levels against the substrate's, from where a common vacuum level puts them."}, "search": ["the learned potential PET-MAD, with D3's dispersion, relaxed 32 placings, and has a work of separation of 0.68 J/m² for this one", "AgSbF₆ ends, before relaxing and in one cell of its face, in Ag₂, F₄ at 1.0 Å, F₄ at 1.3 Å, F₄ at 1.8 Å (the cut goes through a plane of Ag₄, and leaves it partly filled, with Ag₂)", "SnSe ends, before relaxing and in one cell of its face, in SnSe, SnSe at 2.8 Å"], "other_endings": [], "bonding": "shortest distance across 2.56 Å (Se–Ag, the film's atom first); contacts within 1.17 times their covalent radii and 0.7 Å of both atoms' shortest: Se–Ag 2.2 per nm² at 2.56–2.67 Å, Sn–Ag 2.2 per nm² at 2.70–2.90 Å", "structure": {"cell_A": [[9.587, 0.0, 0.0], [0.0, 9.587, 0.0], [0.0, 0.0, 53.76]], "symbols": "Ag Ag F F F F F F F F F F F F Sb Sb Sb Sb F F F F F F F F F F F F Ag Ag Ag Ag F F F F F F F F F F F F Sb Sb Sb Sb F F F F F F F F F F F F Ag Ag Ag Ag F F F F F F F F F F F F Sb Sb Sb Sb F F F F F F F F F F F F Ag Ag Ag Ag F F F F F F F F F F F F Sb Sb Sb Sb F F F F F F F F F F F F Ag Ag Sn Se Se Sn Sn Se Se Sn Sn Se Se Sn Sn Se Se Sn Sn Se Se Sn Sn Se Se Sn Sn Se Se Sn Sn Se Se Sn Sn Se Se Sn Sn Se Se Sn Sn Se Se Sn Sn Se Se Sn Sn Se Se Sn Sn Se Se Sn Sn Se Se Sn Sn Se Se Sn Sn Se Se Sn Sn Se Se Sn Sn Se Se Sn Sn Se Se Sn", "substrate_atoms": 128, "positions_from_the_learned_potential_A": [[7.29, 6.81, 6.71], [7.08, 2.76, 6.68], [8.57, 4.52, 6.64], [3.6, 0.52, 6.72], [5.8, 5.05, 6.63], [1.2, 9.05, 6.72], [0.63, 6.43, 7.12], [9.16, 1.59, 6.95], [5.22, 7.99, 6.93], [4.16, 3.14, 7.13], [1.48, 3.79, 7.45], [3.31, 5.79, 7.46], [8.22, 8.74, 7.35], [6.16, 0.84, 7.35], [0.16, 4.93, 8.14], [4.63, 4.65, 8.13], [0.11, 0.15, 8.07], [4.69, 9.43, 8.06], [8.26, 5.94, 8.83], [6.13, 3.64, 8.81], [1.5, 1.18, 8.84], [3.3, 8.4, 8.84], [9.0, 3.46, 9.11], [0.47, 8.28, 9.25], [4.33, 1.3, 9.25], [5.38, 6.12, 9.1], [1.2, 5.43, 9.65], [5.91, 8.8, 9.4], [3.61, 4.16, 9.65], [8.48, 0.79, 9.41], [2.61, 2.21, 10.69], [2.18, 7.37, 10.7], [7.02, 7.06, 10.65], [7.35, 2.51, 10.64], [3.7, 9.0, 11.55], [8.49, 5.38, 11.55], [1.09, 0.59, 11.55], [5.89, 4.21, 11.55], [5.38, 1.44, 11.9], [4.21, 6.24, 11.9], [0.59, 3.35, 11.9], [9.0, 8.15, 11.9], [6.24, 8.49, 12.41], [8.15, 1.09, 12.41], [3.35, 3.7, 12.41], [1.44, 5.89, 12.41], [4.79, 0.0, 12.99], [0.0, 0.0, 12.99], [4.79, 4.79, 12.99], [0.0, 4.79, 12.99], [3.35, 1.09, 13.58], [1.44, 8.49, 13.58], [6.24, 5.89, 13.58], [8.15, 3.7, 13.58], [4.21, 8.15, 14.09], [5.38, 3.35, 14.09], [9.0, 6.24, 14.09], [0.59, 1.44, 14.09], [5.89, 0.59, 14.44], [1.09, 4.21, 14.44], [8.49, 9.0, 14.44], [3.7, 5.38, 14.44], [7.19, 7.19, 15.39], [7.19, 2.4, 15.39], [2.4, 2.4, 15.39], [2.4, 7.19, 15.39], [8.49, 4.21, 16.35], [3.7, 0.59, 16.35], [5.89, 5.38, 16.35], [1.09, 9.0, 16.35], [0.59, 6.24, 16.69], [9.0, 1.44, 16.69], [5.38, 8.15, 16.69], [4.21, 3.35, 16.69], [1.44, 3.7, 17.2], [3.35, 5.89, 17.2], [8.15, 8.49, 17.2], [6.24, 1.09, 17.2], [0.0, 4.79, 17.79], [4.79, 4.79, 17.79], [0.0, 0.0, 17.79], [4.79, 0.0, 17.79], [8.15, 5.89, 18.37], [6.24, 3.7, 18.37], [1.44, 1.09, 18.37], [3.35, 8.49, 18.37], [9.0, 3.35, 18.88], [0.59, 8.15, 18.88], [4.21, 1.44, 18.88], [5.38, 6.24, 18.88], [1.09, 5.38, 19.23], [5.89, 9.0, 19.23], [3.7, 4.21, 19.23], [8.49, 0.59, 19.23], [2.25, 2.53, 20.05], [2.5, 7.07, 20.06], [7.38, 7.38, 20.03], [7.02, 2.23, 20.03], [3.68, 8.87, 21.21], [8.41, 5.5, 21.18], [1.12, 0.72, 21.22], [5.96, 4.12, 21.15], [5.36, 1.33, 21.56], [4.2, 6.15, 21.52], [0.56, 3.48, 21.53], [9.03, 8.28, 21.6], [6.25, 8.4, 22.02], [8.14, 1.22, 22.02], [3.4, 3.61, 22.04], [1.36, 6.0, 22.07], [4.81, 9.45, 22.62], [9.58, 0.18, 22.65], [4.87, 4.72, 22.57], [9.48, 4.88, 22.61], [3.36, 0.95, 23.25], [1.43, 8.67, 23.31], [6.21, 5.83, 23.29], [8.14, 3.77, 23.3], [4.17, 8.04, 23.74], [5.4, 3.29, 23.72], [8.96, 6.32, 23.76], [0.64, 1.61, 23.73], [5.82, 0.49, 24.11], [1.06, 4.36, 24.05], [8.54, 9.18, 24.13], [3.73, 5.25, 24.05], [3.01, 2.7, 24.67], [1.88, 6.85, 24.59], [6.31, 3.52, 47.13], [3.64, 4.62, 46.89], [6.51, 3.67, 44.43], [3.37, 4.48, 44.2], [4.74, 2.75, 41.23], [5.7, 5.63, 41.01], [4.74, 2.76, 38.54], [5.7, 5.63, 38.32], [6.66, 3.71, 35.38], [3.78, 4.68, 35.16], [6.66, 3.72, 32.68], [3.78, 4.67, 32.46], [4.41, 2.4, 29.48], [1.77, 3.51, 29.4], [4.72, 2.52, 26.77], [5.45, 5.3, 26.46], [2.47, 1.6, 47.13], [9.39, 2.71, 46.89], [2.67, 1.75, 44.43], [9.13, 2.57, 44.2], [0.91, 0.84, 41.23], [1.86, 3.72, 41.01], [0.91, 0.84, 38.54], [1.86, 3.72, 38.32], [2.82, 1.8, 35.38], [9.53, 2.76, 35.16], [2.82, 1.8, 32.68], [9.53, 2.76, 32.46], [0.47, 0.5, 29.53], [7.5, 1.59, 29.1], [0.8, 0.63, 26.88], [1.38, 3.42, 26.75], [8.22, 9.27, 47.13], [5.56, 0.79, 46.89], [8.43, 9.42, 44.43], [5.29, 0.65, 44.2], [6.66, 8.51, 41.23], [7.62, 1.8, 41.01], [6.66, 8.51, 38.54], [7.61, 1.8, 38.32], [8.58, 9.47, 35.38], [5.7, 0.84, 35.16], [8.58, 9.47, 32.68], [5.7, 0.84, 32.46], [6.3, 8.18, 29.46], [3.7, 9.25, 29.28], [6.58, 8.3, 26.76], [7.3, 1.41, 26.24], [4.39, 7.35, 47.13], [1.72, 8.46, 46.89], [4.59, 7.5, 44.43], [1.46, 8.32, 44.2], [2.82, 6.59, 41.23], [3.78, 9.47, 41.01], [2.82, 6.59, 38.54], [3.78, 9.47, 38.32], [4.74, 7.55, 35.38], [1.86, 8.51, 35.16], [4.74, 7.55, 32.68], [1.86, 8.51, 32.46], [2.4, 6.28, 29.61], [9.43, 7.34, 29.25], [2.87, 6.34, 26.9], [3.45, 9.17, 26.57], [0.55, 5.44, 47.13], [7.48, 6.54, 46.89], [0.76, 5.58, 44.43], [7.21, 6.4, 44.2], [8.58, 4.67, 41.23], [9.53, 7.55, 41.01], [8.58, 4.68, 38.54], [9.53, 7.55, 38.32], [0.91, 5.63, 35.38], [7.62, 6.59, 35.16], [0.91, 5.64, 32.68], [7.61, 6.59, 32.46], [8.15, 4.3, 29.49], [5.61, 5.42, 29.21], [8.49, 4.52, 26.8], [9.16, 7.3, 26.5]], "relaxed_positions_A": [[7.29, 6.81, 6.71], [7.08, 2.76, 6.68], [8.57, 4.52, 6.64], [3.6, 0.52, 6.72], [5.8, 5.05, 6.63], [1.2, 9.05, 6.72], [0.63, 6.43, 7.12], [9.16, 1.59, 6.95], [5.22, 7.99, 6.93], [4.16, 3.14, 7.13], [1.48, 3.79, 7.45], [3.31, 5.79, 7.46], [8.22, 8.74, 7.35], [6.16, 0.84, 7.35], [0.16, 4.93, 8.14], [4.63, 4.65, 8.13], [0.11, 0.15, 8.07], [4.69, 9.43, 8.06], [8.26, 5.94, 8.83], [6.13, 3.64, 8.81], [1.5, 1.18, 8.84], [3.3, 8.4, 8.84], [9.0, 3.46, 9.11], [0.47, 8.28, 9.25], [4.33, 1.3, 9.25], [5.38, 6.12, 9.1], [1.2, 5.43, 9.65], [5.91, 8.8, 9.4], [3.61, 4.16, 9.65], [8.48, 0.79, 9.41], [2.61, 2.21, 10.69], [2.18, 7.37, 10.7], [7.02, 7.06, 10.65], [7.35, 2.51, 10.64], [3.7, 9.0, 11.55], [8.49, 5.38, 11.55], [1.09, 0.59, 11.55], [5.89, 4.21, 11.55], [5.38, 1.44, 11.9], [4.21, 6.24, 11.9], [0.59, 3.35, 11.9], [9.0, 8.15, 11.9], [6.24, 8.49, 12.41], [8.15, 1.09, 12.41], [3.35, 3.7, 12.41], [1.44, 5.89, 12.41], [4.79, 0.0, 12.99], [0.0, 0.0, 12.99], [4.79, 4.79, 12.99], [0.0, 4.79, 12.99], [3.35, 1.09, 13.58], [1.44, 8.49, 13.58], [6.24, 5.89, 13.58], [8.15, 3.7, 13.58], [4.21, 8.15, 14.09], [5.38, 3.35, 14.09], [9.0, 6.24, 14.09], [0.59, 1.44, 14.09], [5.89, 0.59, 14.44], [1.09, 4.21, 14.44], [8.49, 9.0, 14.44], [3.7, 5.38, 14.44], [7.19, 7.19, 15.39], [7.19, 2.4, 15.39], [2.4, 2.4, 15.39], [2.4, 7.19, 15.39], [8.49, 4.21, 16.35], [3.7, 0.59, 16.35], [5.89, 5.38, 16.35], [1.09, 9.0, 16.35], [0.59, 6.24, 16.69], [9.0, 1.44, 16.69], [5.38, 8.15, 16.69], [4.21, 3.35, 16.69], [1.44, 3.7, 17.2], [3.35, 5.89, 17.2], [8.15, 8.49, 17.2], [6.24, 1.09, 17.2], [0.0, 4.79, 17.79], [4.79, 4.79, 17.79], [0.0, 0.0, 17.79], [4.79, 0.0, 17.79], [8.15, 5.89, 18.37], [6.24, 3.7, 18.37], [1.44, 1.09, 18.37], [3.35, 8.49, 18.37], [9.0, 3.35, 18.88], [0.59, 8.15, 18.88], [4.21, 1.44, 18.88], [5.38, 6.24, 18.88], [1.09, 5.38, 19.23], [5.89, 9.0, 19.23], [3.7, 4.21, 19.23], [8.49, 0.59, 19.23], [2.37, 2.42, 20.2], [2.4, 7.18, 20.2], [7.26, 7.28, 20.16], [7.13, 2.34, 20.17], [3.69, 8.98, 21.18], [8.43, 5.4, 21.15], [1.1, 0.62, 21.21], [5.91, 4.2, 21.14], [5.34, 1.41, 21.55], [4.22, 6.24, 21.49], [0.54, 3.38, 21.49], [9.02, 8.21, 21.58], [6.23, 8.49, 22.03], [8.14, 1.13, 22.03], [3.39, 3.71, 22.02], [1.36, 5.92, 22.02], [4.78, 9.54, 22.63], [9.58, 0.08, 22.66], [4.84, 4.82, 22.58], [9.5, 4.8, 22.59], [3.32, 1.05, 23.21], [1.44, 8.56, 23.26], [6.22, 5.9, 23.23], [8.13, 3.71, 23.25], [4.12, 8.13, 23.71], [5.36, 3.38, 23.71], [8.98, 6.24, 23.71], [0.65, 1.5, 23.72], [5.77, 0.59, 24.11], [1.08, 4.27, 24.01], [8.54, 9.06, 24.12], [3.7, 5.36, 24.02], [3.12, 2.71, 24.83], [1.75, 6.84, 24.78], [6.3, 3.31, 47.19], [3.63, 4.41, 46.95], [6.5, 3.46, 44.49], [3.36, 4.28, 44.26], [4.73, 2.55, 41.29], [5.69, 5.43, 41.07], [4.73, 2.55, 38.6], [5.69, 5.42, 38.38], [6.65, 3.5, 35.44], [3.77, 4.47, 35.22], [6.65, 3.51, 32.74], [3.77, 4.47, 32.52], [4.47, 2.4, 29.59], [1.81, 3.49, 29.44], [4.83, 2.5, 26.87], [5.52, 5.28, 26.59], [2.46, 1.39, 47.19], [9.38, 2.5, 46.95], [2.66, 1.54, 44.49], [9.12, 2.36, 44.26], [0.89, 0.63, 41.29], [1.85, 3.51, 41.07], [0.89, 0.63, 38.6], [1.85, 3.51, 38.38], [2.81, 1.59, 35.44], [9.52, 2.55, 35.22], [2.81, 1.59, 32.74], [9.52, 2.55, 32.52], [0.54, 0.47, 29.63], [7.55, 1.55, 29.24], [0.84, 0.59, 26.95], [1.4, 3.38, 26.8], [8.21, 9.06, 47.19], [5.55, 0.58, 46.95], [8.42, 9.21, 44.49], [5.28, 0.44, 44.26], [6.65, 8.3, 41.29], [7.61, 1.59, 41.07], [6.65, 8.3, 38.6], [7.6, 1.59, 38.38], [8.56, 9.26, 35.44], [5.69, 0.63, 35.22], [8.56, 9.26, 32.74], [5.69, 0.63, 32.52], [6.35, 8.18, 29.56], [3.74, 9.24, 29.39], [6.58, 8.29, 26.83], [7.41, 1.42, 26.44], [4.38, 7.15, 47.19], [1.71, 8.25, 46.95], [4.58, 7.29, 44.49], [1.44, 8.11, 44.26], [2.81, 6.38, 41.29], [3.77, 9.26, 41.07], [2.81, 6.39, 38.6], [3.77, 9.26, 38.38], [4.73, 7.34, 35.44], [1.85, 8.3, 35.22], [4.73, 7.34, 32.74], [1.85, 8.3, 32.52], [2.46, 6.25, 29.68], [9.46, 7.3, 29.34], [2.94, 6.33, 26.98], [3.55, 9.15, 26.69], [0.54, 5.23, 47.19], [7.46, 6.33, 46.95], [0.75, 5.37, 44.49], [7.2, 6.19, 44.26], [8.56, 4.46, 41.29], [9.52, 7.34, 41.07], [8.56, 4.47, 38.6], [9.52, 7.34, 38.38], [0.89, 5.42, 35.44], [7.61, 6.38, 35.22], [0.89, 5.43, 32.74], [7.6, 6.38, 32.52], [8.22, 4.3, 29.59], [5.65, 5.4, 29.33], [8.51, 4.48, 26.87], [9.15, 7.31, 26.62]], "largest_force_eV_per_A": 0.067}, "notes_on_the_results": {"warnings": ["AgSbF₆'s bare levels, and so the dipole, are those of its partly filled plane, and may be far from a real surface's. So may the line-up, where the crystals hardly bond.", "AgSbF₆ relaxed to a volume 6% under that of the measured structure from which it started."]}, "run_times": ["structure search with the learned potential PET-MAD and D3 (208 atoms): 1,364 s on 16 vCPUs (AMD EPYC).", "r²SCAN+rVV10 potentials and edges of a bulk crystal in our DFT code, 2 runs (4 to 32 atoms): 6 to 9 s each on 16 vCPUs (AMD EPYC).", "HSE06 band edges of a bulk crystal in our DFT code (32 atoms): 10 s on 60 vCPUs (AMD EPYC).", "HSE06 band edges of a bulk crystal in our DFT code (4 atoms): 9 s on 16 vCPUs (AMD EPYC).", "r²SCAN+rVV10 relaxation of a slab in our DFT code, 3 runs (80 to 208 atoms): 139 to 753 s each on 16 vCPUs (AMD EPYC, Intel Xeon).", "r²SCAN+rVV10 single point of a slab in our DFT code, 3 runs (80 to 208 atoms): 37 to 191 s each on 16 vCPUs (AMD EPYC, Intel Xeon)."]}